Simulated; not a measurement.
{"formula": "Sn2OF5", "space_group": "C2/m", "property": "band gap", "method": {"name": "HSE06, without phonons or spin–orbit coupling, but for the values that name the coupling", "program": "dft", "known_error": "In our tests on 31 oxides and halides of Zn, Cd, Ga, In, Ge, Sn or Sb, HSE06's gap was nearly always narrower than the measured one, by 0.55 eV on average."}, "notes": ["HSE06's band edges were sought on its k-mesh, at points where the ground state's bands lie at or near their edges, and where its own levels pointed to a narrower gap. So a place that symmetry doesn't fix is usually taken from those bands, and is only rough.", "The change that spin–orbit coupling makes to the gap is from HSE06 made self-consistent with it.", "Coordinates of k are in the reciprocal axes of the conventional cell."], "values": {"band_gap_eV": 3.32, "gap_type": "indirect", "valence_top_at": "near k = (0.01, 0.6, 0.48)", "conduction_bottom_at": "zone-boundary point k = (0, 0, 0.5)", "least_direct_gap_eV": 3.94, "least_direct_gap_at": "zone-boundary point k = (0, 0, 0.5)", "band_gap_with_spin_orbit_eV": 3.32, "least_direct_gap_with_spin_orbit_eV": 3.94}, "structure": {"cell": {"a": 9.185, "b": 6.685, "c": 8.33, "beta": 116.46}, "sites": [["Sn", "2a", 0, 0, 0], ["Sn", "2c", 0, 0, 0.5], ["Sn", "4i", 0.4718, 0, 0.1759], ["O", "4g", 0, 0.3053, 0], ["F", "4i", 0.1038, 0, 0.2609], ["F", "4i", 0.2225, 0, -0.0014], ["F", "4i", 0.2994, 0, 0.6473], ["F", "8j", 0.087, 0.2908, 0.7001]], "relaxed_in": "r²SCAN", "starting_structure": "a measured one from the Crystallography Open Database"}, "ground_state": {"method": "r²SCAN", "program": "dft", "energy_above_hull_meV_per_atom": 0, "band_gap_eV": 2.54, "band_gap_with_spin_orbit_eV": 2.54, "magnetic_order": "none"}, "run_times": {"this_property": ["HSE06 single point with band energies, 2 runs (16 atoms): 21 s (18 k-points, bands at 1 k-point) and 50 s (48 k-points, bands at 2 k-points) on 16 vCPUs (AMD EPYC).", "HSE06+SOC single point with band energies (16 atoms, 18 k-points, bands at 1 k-point): 3.3 min on 16 vCPUs (Intel Xeon).", "Together these used 72 vCPU-minutes."]}}